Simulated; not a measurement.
{"formula": "SnV3O8", "space_group": "Cm", "property": "refractive index and optical absorption", "method": {"name": "r²SCAN+U by independent particles, moved to HSE06's gap, without excitons, local fields, phonons or spin–orbit coupling", "program": "dft", "known_error": "We have no test on magnets, and in our tests on 54 other crystals with direct gaps over 1.2 eV, it missed the refractive index measured below the gap by 3% on average."}, "notes": ["HSE06 can hold up moments and open a false gap in a compound that is really a metal, as many with one d electron or a mixed valence are.", "The onsets share the error of HSE06's gap. In our tests on seven magnetic oxides of Ti or V, HSE06's gap was 0.9 to 2.2 eV wider than the measured one.", "Coordinates of k are in the reciprocal axes of the conventional cell.", "The remaining notes are on the crystal's structure and ground state.", "Another structure of this formula, one from Alexandria in space group P2, lies 34 meV per atom below the crystal.", "r²SCAN+U can choose the wrong magnetic order, or give one to a crystal that really has none.", "A U can give moments to a compound with one d electron that really has none, as it does the metal SrVO₃, and VO₂, whose ions really pair."], "caution": "Some of these results are doubtful; see the notes after them.", "values": {"refractive_index_at_long_wavelengths": 2.55, "electronic_permittivity": 6.52, "refractive_index_at_589_nm": 2.4, "refractive_index_at_589_nm_by_polarisation": {"at 7° from c": 2.15, "along b": 2.22, "nearly perpendicular to the bc plane": 2.8}, "birefringence_at_long_wavelengths": 0.319, "birefringence_at_589_nm": 0.651, "abbe_number": null, "onset_of_direct_absorption_at_1_per_μm_eV": 1.34, "onset_above_band_gap_eV": 0.0, "onset_of_direct_absorption_at_10_per_μm_eV": 1.41, "direct_absorption_at_589_nm_per_μm": 17, "efficiency_of_an_ideal_solar_cell_0.5_μm_thick_by_direct_absorption_percent": 33.6}, "structure": {"cell": {"a": 12.307, "b": 3.791, "c": 6.545, "beta": 106.84}, "sites": [["Sn", "2a", 0, 0, 0], ["V", "2a", 0.0944, 0, 0.5821], ["V", "2a", 0.2945, 0, 0.9744], ["V", "2a", 0.3952, 0, 0.563], ["O", "2a", 0.0702, 0, 0.3142], ["O", "2a", 0.1415, 0, 0.9175], ["O", "2a", 0.2566, 0, 0.6703], ["O", "2a", 0.337, 0, 0.3041], ["O", "2a", 0.4577, 0, 0.9442], ["O", "2a", 0.5587, 0, 0.5998], ["O", "2a", 0.8306, 0, 0.0026], ["O", "2a", 0.938, 0, 0.6419]], "relaxed_in": "r²SCAN+U (U = 1 eV on V)", "starting_structure": "a calculated one from the Alexandria database"}, "ground_state": {"method": "r²SCAN+U", "program": "dft", "energy_above_hull_meV_per_atom": 71, "magnetic_order": "ferromagnetic"}, "notes_on_the_results": {"notes": ["Every transition is moved up by 0.69 eV, which makes the least direct gap 1.34 eV, as in HSE06. That is also its band gap.", "The transition across r²SCAN+U's least direct gap, at a point near k = (1, 0.19, −0.5), is weak: its Kane energy 2|p|²/m is 0.25 eV, as a mean over polarisations. No transition at that point up to 3.0 eV higher has a mean Kane energy of 1 eV. But absorption is strong just above that gap, so the transition across the least direct gap doesn't describe the edge.", "Some polarisation reaches 1 per μm at 1.34 eV, and at 1.42 eV all of them do, a spread of 0.08 eV. The first polarisation lies along b and the last at 13° from a, 90° apart.", "Up to 8 eV, the mean ε₂, smoothed, has peaks of 8.1 at 1.5 eV, 3.1 at 2.2 eV and 6.1 at 7.0 eV.", "Light of 589 nm lies above the direct gap, so the index there is the real part of a complex one, which we haven't tested and which can change fast with the wavelength. The mean index doesn't rise from 656 nm to 486, where it is 2.13 and 2.02, so it has no Abbe number.", "Sunlight (AM1.5G) offers 35.0 mA/cm² above the band gap of 1.34 eV, of which a film 500 nm thick on a mirror, with no reflection at its front, absorbs 34.9. With only the radiative loss of a perfect absorber with that gap, a film's efficiency would be 33.6%. That is as uncertain as the absorption near the edge.", "The shift exceeds the gap that it corrects, so the strength of the absorption near the edge is uncertain. Where that absorption is strong, the index is uncertain too, even at long wavelengths. In a magnet one shift for all transitions is crude, and those within an ion's own shell, which colour many such crystals, are missing."]}, "run_times": {"this_property": ["HSE06 single point with band energies (12 atoms, 72 k-points, bands at 5 k-points, spin-polarised): 59 s on 16 vCPUs (AMD EPYC).", "r²SCAN+U single point with independent-particle optics, 2 runs (12 atoms, 270 k-points, spin-polarised): 45 s (1 k-point for the optics, 31 empty bands) and 3.9 min (49 empty bands) on 16 vCPUs (AMD EPYC).", "Together these used 90 vCPU-minutes."]}}